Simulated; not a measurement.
{"formula": "Zr4Ni2N", "space_group": "Fd-3m", "property": "vacancy", "of": {"defect": "Ni vacancy", "charge": 0}, "method": {"name": "r²SCAN supercell, relaxed in a fixed cell", "program": "dft", "known_error": "In 25 pure metals the vacancy's energy was 0.3 eV from the measured one on average and up to 1.1 eV off; no alloy or metallic compound was checked, and of magnetic compounds only two oxides, whose O vacancies were 0.3 and 0.9 eV too high."}, "notes": ["It is in a supercell of 56 atoms that repeats every 8.6 Å.", "In the compound the chemical potential of Ni is at most its element's, and wherever it is lower, the vacancy costs less by as much."], "caution": "Some of these results are doubtful; see the notes after them.", "structure": {"origin_choice": 2, "cell": {"a": 12.185}, "sites": [["Zr", "16c", 0, 0, 0], ["Zr", "48f", 0.4415, 0.125, 0.125], ["Ni", "32e", 0.2163, 0.2163, 0.2163], ["N", "16d", 0.5, 0.5, 0.5]], "relaxed_in": "r²SCAN", "starting_structure": "a calculated one from the Materials Project"}, "values": {"formation_energy_with_its_atom_put_in_its_element_eV": 1.9, "the_same_with_no_atom_moved_eV": 2.25, "element_as": "ferromagnetic fcc Ni (space group Fm-3m)", "change_of_net_moment_muB": null}, "ground_state": {"method": "r²SCAN", "program": "dft", "energy_above_hull_meV_per_atom": 37, "magnetic_order": "none"}, "notes_on_the_results": {"notes": ["Relaxing moves the nearest atoms: 9 Zr by between 0.25 Å inwards and 0.07 Å outwards; 3 Ni by 0.13 Å outwards. The distances that shorten by 0.4 Å or more, to under 3.6 Å, are 4 Ni–Ni from 3.15 to 2.70 Å.", "One Ni lies 8.6 Å away, about as far as the supercell reaches, yet its bond to one Ni, which is 5.5 Å from the defect, goes from 3.15 to 3.26 Å. So the distortion may be that of the defect and its copies together, and a lone one's may differ. A learned potential (PET-OMat) gave DFT its first guess, and found no other low minimum by pushing the atoms around this vacancy.", "It came out with a moment of 4.3 μB, which isn't settled, since r²SCAN gives false moments to some non-magnetic metals."]}, "run_times": {"this_property": ["The learned potential PET-OMat, relaxations of a supercell with a vacancy (55 atoms, 1 defect position): 30 s on 16 vCPUs (AMD EPYC).", "r²SCAN relaxation in a fixed cell, 3 runs (25 k-points): from 99 s (56 atoms, 6 steps) to 6.6 min (55 atoms, spin-polarised, 5 steps) on 16 vCPUs (Intel Xeon), summing to 10 min.", "r²SCAN single point, 7 runs: from 34 s (28 atoms, 400 k-points) to 21 min (55 atoms, 25 k-points, spin-polarised) on 16 vCPUs (Intel Xeon), summing to 66 min.", "r²SCAN single point (28 atoms, 50 k-points): 35 s on 4 vCPUs (Intel Xeon).", "Together these used 21 vCPU-hours.", "Its runs, timed or not, include those on the perfect crystal, but not any shared ones behind its element's energy."]}}